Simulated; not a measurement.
{"formula": "Ba2MgAg6Al", "space_group": "R-3m", "property": "electric field gradients and quadrupole couplings", "method": {"name": "r²SCAN", "program": "dft", "known_error": "In our tests on 74 crystals, 83 quadrupole couplings of various elements lay typically 10% from the measured ones, and within 25% four times in five, though small ones can be far off."}, "notes": ["The gradients are for atoms at rest. Vzz is the tensor's principal value of largest size. A coupling is the size of eQVzz/h, for the isotope's tabulated quadrupole moment Q (Stone, IAEA, INDC(NDS)-0833, 2021)."], "caution": "Some of these results are doubtful; see the notes after them.", "structure": {"cell": {"a": 6.977, "c": 18.504}, "sites": [["Ba", "6c", 0, 0, 0.2871], ["Mg", "3a", 0, 0, 0], ["Ag", "18h", 0.1347, 0.8653, 0.1197], ["Al", "3b", 0, 0, 0.5]], "relaxed_in": "r²SCAN", "starting_structure": "a calculated one from the Alexandria database"}, "values": {"sites": {"Ba": {"Vzz_1e21_V_per_m2": -4.77, "asymmetry": 0.0, "isotope": "137Ba", "quadrupole_coupling_size_MHz": 27.2, "highest_NQR_line_MHz": 13.6}, "Mg": {"Vzz_1e21_V_per_m2": -2.27, "asymmetry": 0.0, "isotope": "25Mg", "quadrupole_coupling_size_MHz": 10.9, "highest_NQR_line_MHz": 3.28}, "Ag": {"Vzz_1e21_V_per_m2": -7.91, "asymmetry": 0.63}, "Al": {"Vzz_1e21_V_per_m2": 2.11, "asymmetry": 0.0, "Vzz_axis": "along c", "isotope": "27Al", "quadrupole_coupling_size_MHz": 7.47, "highest_NQR_line_MHz": 2.24}}}, "ground_state": {"method": "r²SCAN", "program": "dft", "energy_above_hull_meV_per_atom": 89, "magnetic_order": "none"}, "notes_on_the_results": {"notes": ["By Löwdin's projections, Al's p orbital along the axis of Vzz holds 0.92 electrons, and the two across it 0.98 each on average. These counts move charge from anions to cations, so they compare only between sites with like neighbours, and to about 0.03 electron. In our tests an imbalance of under 0.2 electron followed the gradient poorly.", "At Ba, Mg and Ag, a coarser mesh of k-points may change the gradient by up to a quarter, or by 0.04 × 10²¹ V/m² where it is small."]}, "run_times": {"this_property": ["r²SCAN single point with electric field gradients, 2 runs (10 atoms): 15 s (9×9×9 k-mesh) and 26 s (12×12×12 k-mesh) on 16 vCPUs (Intel Xeon).", "r²SCAN single point (10 atoms, 7×7×7 k-mesh): 34 s on 4 vCPUs (Intel Xeon).", "Together these used 13 vCPU-minutes."]}}